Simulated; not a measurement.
{"formula": "SrNiIrO6", "space_group": "P312", "property": "altermagnetism and spin splitting", "method": {"name": "r²SCAN+U (U = 2.4 eV on Ni)", "program": "dft", "known_error": "Its classing of a given order agreed with a second analysis for all 137 antiferromagnets in our tests, so it is as sure as the calculated order and structure."}, "notes": ["These values belong to the calculated collinear order, which may well not be the real one, and another order would have others.", "The values leave out spin–orbit coupling.", "The remaining notes are on the crystal's structure and ground state.", "The magnetic orders were compared without spin–orbit coupling, which is strong on Ir, and can change which is lowest.", "r²SCAN+U can choose the wrong magnetic order, or give one to a crystal that really has none."], "caution": "The crystal's structure or ground state is in some doubt; see the notes after the results.", "structure": {"cell": {"a": 5.007, "c": 5.425}, "sites": [["Sr", "1a", 0, 0, 0], ["Ni", "1d", "1/3", "2/3", 0.5], ["Ir", "1f", "2/3", "1/3", 0.5], ["O", "6l", 0.3677, -0.0084, 0.6923]], "relaxed_in": "r²SCAN+U (U = 2.4 eV on Ni)", "starting_structure": "a calculated one from the Alexandria database"}, "values": {"is_altermagnet": false, "largest_spin_moment_within_a_sphere_μB": 1.05}, "ground_state": {"method": "r²SCAN+U", "program": "dft", "energy_above_hull_meV_per_atom": 54, "magnetic_order": "antiferromagnetic"}, "notes_on_the_results": {"notes": ["In the calculated order, spins are opposed in 2/3 of the Ir–Ir pairs at 5.01 Å and in half at 5.43 Å. The real crystal's pattern can be another.", "It isn't an altermagnet, since a translation takes one spin's atoms to the other's, which makes the two spins' bands the same at every k-point. None of the orders that were searched is one.", "The remaining notes are on the crystal's structure and ground state.", "In its magnetic order, a distortion shifts atoms by up to 0.01 Å, which is averaged out in the structure that is given.", "The crystal has moments on Ir, which has no U, and in our tests on such compounds the gap in r²SCAN+U was typically a third of HSE06's."]}}